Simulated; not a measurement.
{"formula": "Bi4S3", "space_group": "R-3m", "property": "electron–phonon coupling and superconductivity", "method": {"name": "An attempt at harmonic phonons and their coupling to the electrons by linear response in r²SCAN, without spin–orbit coupling, and then at the isotropic Eliashberg equations, with an assumed μ* of 0.13, the conventional value (arXiv:cond-mat/9604124), which we take at the phonons' root mean square energy", "program": "dft"}, "notes": ["Spin–orbit coupling is left out, which may matter with Bi.", "The second relaxation and the linear response have no dispersion forces."], "caution": "Some of these results are doubtful; see the notes after them.", "structure": {"cell": {"a": 4.163, "c": 39.859}, "sites": [["Bi", "6c", 0, 0, 0.1442], ["Bi", "6c", 0, 0, 0.2892], ["S", "3a", 0, 0, 0], ["S", "6c", 0, 0, 0.412]], "relaxed_in": "r²SCAN+rVV10", "starting_structure": "a calculated one from the Open Quantum Materials Database"}, "values": {"electron_phonon_coupling_lambda": null, "superconducting_temperature_K": null}, "ground_state": {"method": "r²SCAN+rVV10", "program": "dft", "energy_above_hull_meV_per_atom": 42, "magnetic_order": "none"}, "notes_on_the_results": {"notes": ["No value is given. It is a semimetal or a poor metal, with a plasma energy of 1.3 eV in r²SCAN, whose few carriers depend too much on the functional and the mesh.", "The run's numbers follow all the same. They may be far off.", "The DFT code relaxed the crystal again in r²SCAN, where its volume is 6.0% larger, its cell's proportions change by 8% and its atoms move by up to 0.17 Å. Linear response gave its harmonic phonons and their coupling to the electrons, on a mesh that stands for a supercell 17 Å wide. The electrons' smearing of 0.4 eV, with which the phonons were calculated, can hide a weak charge-density wave. For the sums over the Fermi surface, the phonons and their coupling were interpolated onto a much denser mesh.", "Coupling: λ = 0.24, with 0.09 states per eV per atom at r²SCAN's Fermi level. The density of states is averaged over much less than 0.1 eV, and a mean over that range differs from it. The phonons that couple have a logarithmic mean of 5.9 meV and a root mean square of 12.1 meV, so λ⟨ω²⟩ = 36 meV². That product goes inversely as the mass of the atoms that move, so it weighs light atoms most, and compares the strength of scattering only between crystals of like masses. The highest phonon is 30.7 meV.", "Phonons under 8.7 meV give half of λ. By wavevector, the 6% of the zone that couples most strongly gives half. The three lowest of the 21 branches give 31%. By the atoms that move, Bi gives 0.19 and S gives 0.05.", "Transition: the isotropic Eliashberg equations give none down to 0.1 K with an assumed repulsion of μ* = 0.13, or even 0.10.", "The coupling makes the electrons 1 + λ = 1.24 times as heavy, and with that their heat capacity over the temperature is γ = 1.77 mJ/(mol K²) per formula unit. The bands alone give a plasma energy of E = 1.3 eV and a Fermi speed of v = 0.48 × 10⁶ m/s, in the mean over directions. With no isotropic transition, no gap, penetration depth or coherence length is given.", "With an eighth of the points on the mesh for the Fermi surface, λ comes out 8% lower. That is usually mostly the coarser mesh's own error, and no error bar. The full mesh's density of states is within 3% of the converged one. The phonons' own mesh wasn't refined. At q = (0, 0, 1.5) and q = (0.5, 0, 0.5) in the reciprocal axes of the cell that is given, where a distortion would double the primitive cell, the phonons are merely interpolated, so an instability there could be missed.", "The remaining notes are on the crystal's structure and ground state.", "Learned potentials relaxed some other structures of this formula and put them higher, and DFT didn't calculate them, so one may still be lower.", "Spin–orbit coupling takes the ground state's density of states at the Fermi level from 0.12 to 0.09 per eV per atom."], "on_the_method": {"known_error": "In our tests on 39 superconductors it gave 0.3 to 5.5 times the measured transition temperature, and typically 1.3 times, on 20 its λ was typically 1.5 times the value inferred from experiment, and a few metals that hardly superconduct, or don't, got transitions of up to 12 K. Those runs had passed the checks that this one failed."}}, "run_times": {"this_property": ["r²SCAN single point (7 atoms, 64 k-points): 7 s on 4 vCPUs (Intel Xeon).", "r²SCAN relaxation (7 atoms, 196 k-points, 8 steps): 23 s on 4 vCPUs (Intel Xeon).", "r²SCAN relaxation (7 atoms, 432 k-points, 7 steps): 7 s on 16 vCPUs (AMD EPYC).", "r²SCAN DFPT electron–phonon coupling with its ground state, Boltzmann resistivity and Eliashberg equations (7 atoms, 128 k-points, 16-point q-mesh, 3,456-point fine k- and q-mesh): 31 min on 60 vCPUs (Intel Xeon).", "Together these used 31 vCPU-hours."]}}